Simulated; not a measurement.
{"formula": "Rb2SiSe2S", "space_group": "C2/m", "property": "Bader charges", "method": {"name": "r²SCAN+rVV10, with Bader's analysis of the density", "program": "our DFT code", "known_error": "In our tests on over 100 crystals, our DFT code's and VASP's mean charges of an element differed by 0.01 e in the median, and by about 0.3 e at most, in perchlorates, where our DFT code's match a calculation with all the electrons."}, "notes": ["A Bader charge is not an oxidation state: in a salt it's usually smaller, and in an alloy it also counts how the atoms share the space.", "Our own script averages the atoms' charges, and gives any maximum of the density on a bond between two like atoms of a non-metal or metalloid to those atoms.", "The remaining notes are on the crystal's structure and ground state.", "The gap in r²SCAN+rVV10 is typically 20 to 30% too narrow, by our tests."], "structure": {"cell": {"a": 13.671, "b": 6.968, "c": 9.832, "beta": 125.86}, "sites": [["Rb", "4i", 0.0814, 0, 0.3564], ["Rb", "4i", 0.2976, 0, 0.1838], ["Si", "4i", 0.3881, 0, 0.825], ["Se", "4i", 0.2069, 0, 0.7744], ["Se", "4i", 0.3926, 0, 0.6033], ["S", "4g", 0, 0.267, 0]], "relaxed_in": "r²SCAN+rVV10", "starting_structure": "a calculated one, made by putting other elements into a structure from the Materials Project or the Crystallography Open Database and relaxing it with the learned potential PET-OMat"}, "values": {"mean_charges_e": {"Rb": 0.82, "Si": 2.44, "Se": -1.32, "S": -1.44}, "mean_basin_volumes_Å3": {"Rb": 29.3, "Si": 7.4, "Se": 44.5, "S": 34.8}}, "ground_state": {"method": "r²SCAN+rVV10", "program": "our DFT code", "energy_above_hull_meV_per_atom": 0, "magnetic_order": "none"}, "run_times": {"this_property": ["Our DFT code, r²SCAN+rVV10 single point with Bader charges (12 atoms, 108 k-points): 13 s on 16 vCPUs (AMD EPYC)."]}}